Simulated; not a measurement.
{"formula": "Sm3Rh2", "space_group": "R-3", "property": "electric field gradients and quadrupole couplings", "method": {"name": "r²SCAN", "program": "our DFT code", "known_error": "In our tests on 74 crystals, 83 quadrupole couplings of various elements lay typically 10% from the measured ones, and within 25% four times in five, though small ones can be far off."}, "notes": ["The gradients are for atoms at rest. Vzz is the tensor's principal value of largest size. A site's number counts its element's sites in the structure's order.", "In our tests on five metals of lanthanides with 4f in the core, each relaxed in both codes, our DFT code's and VASP's gradients at atoms other than the lanthanide and Pt differed by up to a quarter, and small ones and their asymmetries by more.", "The remaining notes are on the crystal's structure and ground state.", "Sm is calculated as trivalent, with its 4f electrons held in the core, so their moment and levels are left out. Its PAW file is pslibrary's, regenerated with an added f projector that was set by agreement with VASP."], "caution": "Some of these results are doubtful; see the notes after them.", "structure": {"cell": {"a": 8.74, "c": 16.604}, "sites": [["Sm", "3a", 0, 0, 0], ["Sm", "6c", 0, 0, 0.2031], ["Sm", "18f", 0.0153, 0.2611, 0.5939], ["Rh", "18f", 0.0201, 0.6149, 0.5694]], "relaxed_in": "r²SCAN", "starting_structure": "a measured one from the Crystallography Open Database"}, "values": {"sites": {"Sm1": {"Vzz_1e21_V_per_m2": null}, "Sm2": {"Vzz_1e21_V_per_m2": null}, "Sm3": {"Vzz_1e21_V_per_m2": null}, "Rh": {"Vzz_1e21_V_per_m2": -7.39, "asymmetry": 0.74, "Vzz_axis": "at 55° to its shortest bond (to Sm)"}}}, "ground_state": {"method": "r²SCAN", "program": "our DFT code", "energy_above_hull_meV_per_atom": 5, "magnetic_order_without_4f_moments": "none"}, "notes_on_the_results": {"notes": ["In 10²¹ V/m², Vzz comes out as +6.09 (asymmetry 0.00) at Sm1, +8.07 (asymmetry 0.00) at Sm2 and −4.98 (asymmetry 0.96) at Sm3. That isn't given as a value, since the 4f electrons are frozen as a round shell, which leaves out their own gradient.", "By Löwdin's projections, Rh's d orbitals hold 8.49 electrons, and dxy + dx²−y² − (dxz + dyz)/2 − dz² is +0.01, with z along the axis of Vzz. These counts move charge from anions to cations, so they compare only between sites with like neighbours, and to about 0.03 electron. A positive imbalance makes Vzz more positive, but uneven p orbitals, which aren't counted, often outweigh it.", "Where the asymmetry is near 1, Vzz's sign and axis say little."]}, "run_times": {"this_property": ["Our DFT code, r²SCAN single point with electric field gradients, 2 runs (15 atoms): 17 s (324 k-points) and 33 s (648 k-points) on 16 vCPUs (AMD EPYC).", "Our DFT code, r²SCAN single point (15 atoms, 324 k-points): 21 s on 16 vCPUs (AMD EPYC).", "Together these used 19 vCPU-minutes."]}}